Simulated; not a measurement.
{"formula": "LaMg2Ga2", "space_group": "P4/mmm", "property": "electric field gradients and quadrupole couplings", "method": {"name": "r²SCAN", "program": "dft", "known_error": "In our tests on 74 crystals, 83 quadrupole couplings of various elements lay typically 10% from the measured ones, and within 25% four times in five, though small ones can be far off."}, "notes": ["The gradients are for atoms at rest. Vzz is the tensor's principal value of largest size. A coupling is the size of eQVzz/h, for the isotope's tabulated quadrupole moment Q (Stone, IAEA, INDC(NDS)-0833, 2021)."], "caution": "Some of these results are doubtful; see the notes after them.", "structure": {"cell": {"a": 4.395, "c": 5.971}, "sites": [["La", "1a", 0, 0, 0], ["Mg", "2e", 0, 0.5, 0.5], ["Ga", "2h", 0.5, 0.5, 0.2061]], "relaxed_in": "r²SCAN", "starting_structure": "a calculated one, made by putting other elements into a structure from the Materials Project or the Crystallography Open Database and relaxing it with the learned potential PET-OMat"}, "values": {"sites": {"La": {"Vzz_1e21_V_per_m2": 6.55, "asymmetry": 0.0, "isotope": "139La", "quadrupole_coupling_size_MHz": 32.6, "highest_NQR_line_MHz": 6.99}, "Mg": {"Vzz_1e21_V_per_m2": 0.98, "asymmetry": 0.19, "isotope": "25Mg", "quadrupole_coupling_size_MHz": 4.71, "highest_NQR_line_MHz": 1.4}, "Ga": {"Vzz_1e21_V_per_m2": 2.33, "asymmetry": 0.0, "Vzz_axis": "along c (towards a neighbouring Ga)", "isotope": "69Ga", "quadrupole_coupling_size_MHz": 9.64, "highest_NQR_line_MHz": 4.82}}}, "ground_state": {"method": "r²SCAN", "program": "dft", "energy_above_hull_meV_per_atom": 37, "magnetic_order": "none"}, "notes_on_the_results": {"notes": ["By Löwdin's projections, Ga's p orbital along the axis of Vzz holds 0.86 electrons, and the two across it 1.01 each on average. These counts move charge from anions to cations, so they compare only between sites with like neighbours, and to about 0.03 electron. In our tests an imbalance of under 0.2 electron followed the gradient poorly.", "At La and Mg, a coarser mesh of k-points may change the gradient by up to a quarter, or by 0.04 × 10²¹ V/m² where it is small.", "The remaining notes are on the crystal's structure and ground state.", "The crystal lies 37 meV per atom above another structure of this formula, one from OQMD in space group I4/mmm."]}, "run_times": {"this_property": ["r²SCAN single point with electric field gradients, 2 runs (5 atoms): 15 s (1,600 k-points) and 25 s (3,380 k-points) on 4 vCPUs (AMD EPYC).", "r²SCAN single point (5 atoms, 768 k-points): 12 s on 4 vCPUs (AMD EPYC).", "Together these used 3.5 vCPU-minutes."]}}